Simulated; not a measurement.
{"formula": "HfZrO4", "space_group": "P-4m2", "property": "Seebeck coefficient against doping and temperature", "of": {"carriers": "holes"}, "method": {"name": "Boltzmann equation at a constant relaxation time, on r²SCAN's bands with spin–orbit coupling", "program": "The DFT code and BoltzTraP2 26.3.1"}, "notes": ["BoltzTraP2 interpolated the bands from 319 k-points that symmetry leaves distinct, and misses further points near the edges by about 2 meV.", "Each mass is that of one parabolic band with as many holes and the same conductivity or Seebeck coefficient.", "The values without an axis are for grains of all orientations side by side.", "While one sign of carrier conducts, the coefficient depends on how the relaxation time changes with energy, and not on its length. The second set of values has scattering in proportion to the density of states, which in doped crystals missed measurements by more, nearly always falling short, and sometimes had the wrong sign.", "Doping only moves the Fermi level in the static crystal's bands, which is crude at 10²¹ per cm³. Phonon drag and polarons are left out, and whether the crystal can be so doped or so heated isn't calculated.", "The remaining notes are on the crystal's structure and ground state.", "The gap in r²SCAN is typically 20 to 30% too narrow, by our tests."], "caution": "Some of these results are doubtful; see the notes after them.", "values": {"net_doping_per_cm3": [1e+18, 1e+19, 1e+20, 1e+21], "seebeck_coefficient_microvolt_per_K": {"300 K": [780, 581, 384, 197], "600 K": [867, 668, 470, 275], "900 K": [910, 712, 514, 317]}, "seebeck_coefficient_with_scattering_by_density_of_states_microvolt_per_K": {"300 K": [702, 504, 310, 143], "600 K": [819, 621, 423, 234], "900 K": [878, 680, 482, 288]}, "seebeck_coefficient_by_axis_microvolt_per_K": {"a": {"300 K": [792, 594, 397, 209], "600 K": [879, 681, 483, 287], "900 K": [919, 721, 522, 325]}, "c": {"300 K": [771, 572, 376, 188], "600 K": [856, 658, 460, 265], "900 K": [903, 704, 506, 310]}}, "conductivity_over_relaxation_time_1e18_per_ohm_m_s": {"300 K": [0.014, 0.14, 1.4, 14], "600 K": [0.012, 0.12, 1.2, 12], "900 K": [0.011, 0.11, 1.1, 11]}, "conductivity_over_relaxation_time_by_axis_1e18_per_ohm_m_s": {"a": {"300 K": [0.009, 0.09, 0.9, 8.9], "600 K": [0.0086, 0.086, 0.86, 8.5], "900 K": [0.0083, 0.083, 0.82, 8.2]}, "c": {"300 K": [0.025, 0.25, 2.5, 23], "600 K": [0.02, 0.2, 2.0, 19], "900 K": [0.017, 0.17, 1.7, 17]}}, "fermi_level_below_the_valence_band_top_eV": {"300 K": [-0.16, -0.1, -0.04, 0.03], "600 K": [-0.39, -0.27, -0.15, -0.03], "900 K": [-0.64, -0.46, -0.28, -0.1]}, "conductivity_mass_in_electron_masses": {"300 K": [2.0, 2.0, 2.0, 2.1], "600 K": [2.3, 2.3, 2.3, 2.3], "900 K": [2.5, 2.5, 2.5, 2.5]}, "seebeck_mass_in_electron_masses": {"300 K": [9.2, 9.2, 9.2, 9.3], "600 K": [9.0, 9.0, 9.0, 9.0], "900 K": [8.4, 8.4, 8.4, 8.4]}, "highest_power_factor_over_relaxation_time_1e10_W_per_m_K2_s": {"300 K": 53, "600 K": 92, "900 K": 110}, "doping_at_that_power_factor_per_cm3": {"300 K": 1e+21, "600 K": 1e+21, "900 K": 1e+21}, "seebeck_coefficient_at_that_power_factor_microvolt_per_K": {"300 K": 197, "600 K": 275, "900 K": 317}, "gap_of_these_bands_eV": 4.84}, "structure": {"cell": {"a": 3.589, "c": 5.215}, "sites": [["Hf", "1a", 0, 0, 0], ["Zr", "1c", 0.5, 0.5, 0.5], ["O", "2g", 0, 0.5, 0.1951], ["O", "2g", 0, 0.5, 0.6979]], "relaxed_in": "r²SCAN", "starting_structure": "an ordered model of a disordered alloy, made by putting other elements into a structure from the Materials Project or the Crystallography Open Database and relaxing it with the learned potential PET-OMat"}, "ground_state": {"method": "r²SCAN", "program": "dft", "energy_above_hull_meV_per_atom": 38, "magnetic_order": "none"}, "notes_on_the_results": {"notes": ["The bands have a gap of 4.84 eV, against a gap of 4.85 eV without spin–orbit coupling.", "Within 0.3 eV of their top, the valence bands have maxima at a point near k = (0.22, 0.22, 0) (4 valleys, with one spin), at Z (one valley, shared by 2 bands, 0.01 eV lower), at a point near k = (0.21, 0.21, 0) (4 valleys, with one spin, 0.02 eV lower), at A (one valley, 0.03 eV lower) and further off at other points. Here k is in the reciprocal axes of the conventional cell. Valleys with a barrier of under 15 meV between them count as one. Where the coupling parts the spins, a valley that is named for a point may lie beside it.", "The highest power factor is sought among the dopings of 10¹⁷ to 10²¹ per cm³ that give the coefficient the carriers' own sign, and leave the Fermi level within 0.5 eV of the gap. At 300, 600 and 900 K it is still rising at one of those limits."], "on_the_method": {"known_error": "In our only tests with gaps over 1 eV in r²SCAN, on three oxides and TiCoSb, whose gaps reach 2.2 eV, it fell short of all 14 measured coefficients, typically by a third."}}, "run_times": {"this_property": ["r²SCAN+SOC single point with band energies, 2 runs (6 atoms, 150 k-points): 17 s (bands at 72 k-points) and 17 s (bands at 46 k-points) on 4 vCPUs.", "r²SCAN+SOC single point with band energies (6 atoms, 150 k-points, bands at 241 k-points): 15 s on 16 vCPUs (AMD EPYC).", "BoltzTraP2, band interpolation and Boltzmann transport (6 atoms, 18 bands, 319 irreducible k-points): 11 s on 4 vCPUs (AMD EPYC).", "BoltzTraP2, band interpolation and search for valleys (6 atoms, 18 bands, 319 irreducible k-points): 5 s on 4 vCPUs (AMD EPYC).", "Together these used 7.3 vCPU-minutes."]}}